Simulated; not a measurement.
{"series": "Core levels of the products of the adsorption of HBr on bare oxides", "what_changes": "the oxide", "about": "These values are gathered from the members' own records, and the series may have further members that aren't given here. A pair of members is compared in the methods that have both. The methods disagree on it if two put it in opposite orders, each by more than any stated margin, and it's otherwise too close to tell if one is within that margin. Signs are counted likewise. A percentage is null where the mean size is within the margin. Agreement between methods doesn't show that they're right.", "quantities": [{"quantity": "Br 3d5/2 binding energy from the clean face's vacuum level, in eV", "methods_and_checks": ["Plane-wave PAW DFT in VASP 6.6.1, as the difference of total energies with and without a core hole, corrected on a surface for the hole's periodic images. Each functional takes the same structure, which r²SCAN+rVV10 in our DFT code relaxed, mostly from a learned potential's proposal. Each element's binding energies are tied to one measured line, so the functionals' agreement on their size shows little, and it's their changes between members that test them. The runs have a frozen core, and on our test molecules r²SCAN's 2p shifts of Al, Si, P and S were on average 6 to 7% larger than all-electron PySCF's, by up to 0.6 eV, and some metals' were off by as large a share or more. A small shift whose initial- and final-state parts nearly cancel can be off by a larger one. A member with unlike atoms of an element gives the sort that its note names. Unless the quantity names an element, that atom can be of another element from one member to the next, as the one that binds comes first. Outside metals each face has its own zero, its vacuum level, so a change of binding energy between faces includes that of their potentials, and spectra wouldn't show it as it stands. Members can differ in their site and coverage, and their own records have the known errors."], "members": [{"member": "bare MgO(100)", "note": "3d5/2 of Br, bonded to Mg of the surface; its sort is unchecked against measurements", "r²SCAN": 72.4, "HSE06": 72.32, "PBEsol": 72.51}, {"member": "bare α-Al₂O₃(0001)", "note": "3d5/2 of Br, bonded to Al of the surface; its sort is unchecked against measurements", "r²SCAN": 73.92, "HSE06": 73.91, "PBEsol": 73.98}, {"member": "bare anatase TiO₂(101)", "note": "3d5/2 of Br, bonded to Ti of the surface; its sort is unchecked against measurements", "r²SCAN": 73.58, "HSE06": 73.63, "PBEsol": 73.66}, {"member": "bare Cu₂O(111)", "note": "3d5/2 of Br, bonded to Cu of the surface; its own record has a doubt; its sort is unchecked against measurements", "r²SCAN": 73.53, "HSE06": 73.47, "PBEsol": 73.63}, {"member": "bare wurtzite ZnO(10-10)", "note": "3d5/2 of Br, bonded to 2 Zn of the surface; its sort is unchecked against measurements", "r²SCAN": 74.15, "HSE06": 74.15, "PBEsol": 74.19}, {"member": "bare β-Ga₂O₃(010)", "note": "3d5/2 of Br, bonded to 2 Ga of the surface; its sort is unchecked against measurements", "r²SCAN": 75.74, "HSE06": 75.77, "PBEsol": 75.73}, {"member": "bare bixbyite Y₂O₃(111)", "note": "3d5/2 of Br, bonded to 3 Y of the surface; its sort is unchecked against measurements", "r²SCAN": 73.74, "HSE06": 73.74, "PBEsol": 73.78}, {"member": "bare monoclinic ZrO₂(-111)", "note": "3d5/2 of Br, bonded to Zr of the surface; its sort is unchecked against measurements", "r²SCAN": 73.55, "HSE06": 73.58, "PBEsol": 73.64}, {"member": "bare bixbyite In₂O₃(111)", "note": "3d5/2 of Br, bonded to 2 In of the surface; its sort is unchecked against measurements", "r²SCAN": 74.03, "HSE06": 74.02, "PBEsol": 74.06}, {"member": "bare hexagonal La₂O₃(0001)", "note": "3d5/2 of Br, bonded to 2 La of the surface; its own record has a doubt; its sort is unchecked against measurements. Its energy was slow to settle, as La₂O₃'s is without a hole too.", "r²SCAN": 72.87, "HSE06": 72.9, "PBEsol": 72.94}, {"member": "bare monoclinic HfO₂(-111)", "note": "3d5/2 of Br, bonded to Hf of the surface; its sort is unchecked against measurements", "r²SCAN": 73.71, "HSE06": 73.71, "PBEsol": 73.78}], "agreement": {"margin": 0.1, "all methods": {"on_each_member's_sign": {"agree": 11, "disagree": 0}, "on_each_pair's_order": {"agree": 49, "disagree": 0, "too_close_to_tell": 6}}, "HSE06 against r²SCAN": {"on_each_member's_sign": {"agree": 11, "disagree": 0}, "on_each_pair's_order": {"agree": 50, "disagree": 0, "too_close_to_tell": 5}, "mean_difference": -0.00182, "mean_absolute_difference_as_percent_of_the_mean_size": 0.0, "mean_absolute_difference_in_changes_between_members_as_percent_of_their_mean_size": 5.0}, "PBEsol against r²SCAN": {"on_each_member's_sign": {"agree": 11, "disagree": 0}, "on_each_pair's_order": {"agree": 50, "disagree": 0, "too_close_to_tell": 5}, "mean_difference": 0.0618, "mean_absolute_difference_as_percent_of_the_mean_size": 0.1, "mean_absolute_difference_in_changes_between_members_as_percent_of_their_mean_size": 4.6}}}, {"quantity": "shift from free HBr's Br bonded to H, in eV", "methods_and_checks": ["Plane-wave PAW DFT in VASP 6.6.1, as the difference of total energies with and without a core hole, corrected on a surface for the hole's periodic images. Each functional takes the same structure, which r²SCAN+rVV10 in our DFT code relaxed, mostly from a learned potential's proposal. Each element's binding energies are tied to one measured line, so the functionals' agreement on their size shows little, and it's their changes between members that test them. The runs have a frozen core, and on our test molecules r²SCAN's 2p shifts of Al, Si, P and S were on average 6 to 7% larger than all-electron PySCF's, by up to 0.6 eV, and some metals' were off by as large a share or more. A small shift whose initial- and final-state parts nearly cancel can be off by a larger one. A member with unlike atoms of an element gives the sort that its note names. Unless the quantity names an element, that atom can be of another element from one member to the next, as the one that binds comes first. Outside metals each face has its own zero, its vacuum level, so a change of binding energy between faces includes that of their potentials, and spectra wouldn't show it as it stands. Members can differ in their site and coverage, and their own records have the known errors."], "members": [{"member": "bare MgO(100)", "note": "3d5/2 of Br, bonded to Mg of the surface; counted from free HBr's Br bonded to H; its sort is unchecked against measurements", "r²SCAN": -4.96, "HSE06": -5.04, "PBEsol": -4.85}, {"member": "bare α-Al₂O₃(0001)", "note": "3d5/2 of Br, bonded to Al of the surface; counted from free HBr's Br bonded to H; its sort is unchecked against measurements", "r²SCAN": -3.44, "HSE06": -3.45, "PBEsol": -3.38}, {"member": "bare anatase TiO₂(101)", "note": "3d5/2 of Br, bonded to Ti of the surface; counted from free HBr's Br bonded to H; its sort is unchecked against measurements", "r²SCAN": -3.78, "HSE06": -3.73, "PBEsol": -3.7}, {"member": "bare Cu₂O(111)", "note": "3d5/2 of Br, bonded to Cu of the surface; counted from free HBr's Br bonded to H; its own record has a doubt; its sort is unchecked against measurements", "r²SCAN": -3.83, "HSE06": -3.89, "PBEsol": -3.73}, {"member": "bare wurtzite ZnO(10-10)", "note": "3d5/2 of Br, bonded to 2 Zn of the surface; counted from free HBr's Br bonded to H; its sort is unchecked against measurements", "r²SCAN": -3.21, "HSE06": -3.21, "PBEsol": -3.17}, {"member": "bare β-Ga₂O₃(010)", "note": "3d5/2 of Br, bonded to 2 Ga of the surface; counted from free HBr's Br bonded to H; its sort is unchecked against measurements", "r²SCAN": -1.62, "HSE06": -1.59, "PBEsol": -1.63}, {"member": "bare bixbyite Y₂O₃(111)", "note": "3d5/2 of Br, bonded to 3 Y of the surface; counted from free HBr's Br bonded to H; its sort is unchecked against measurements", "r²SCAN": -3.62, "HSE06": -3.62, "PBEsol": -3.58}, {"member": "bare monoclinic ZrO₂(-111)", "note": "3d5/2 of Br, bonded to Zr of the surface; counted from free HBr's Br bonded to H; its sort is unchecked against measurements", "r²SCAN": -3.81, "HSE06": -3.78, "PBEsol": -3.72}, {"member": "bare bixbyite In₂O₃(111)", "note": "3d5/2 of Br, bonded to 2 In of the surface; counted from free HBr's Br bonded to H; its sort is unchecked against measurements", "r²SCAN": -3.33, "HSE06": -3.34, "PBEsol": -3.3}, {"member": "bare hexagonal La₂O₃(0001)", "note": "3d5/2 of Br, bonded to 2 La of the surface; counted from free HBr's Br bonded to H; its own record has a doubt; its sort is unchecked against measurements. Its energy was slow to settle, as La₂O₃'s is without a hole too.", "r²SCAN": -4.49, "HSE06": -4.46, "PBEsol": -4.42}, {"member": "bare monoclinic HfO₂(-111)", "note": "3d5/2 of Br, bonded to Hf of the surface; counted from free HBr's Br bonded to H; its sort is unchecked against measurements", "r²SCAN": -3.65, "HSE06": -3.65, "PBEsol": -3.58}], "agreement": {"margin": 0.1, "all methods": {"on_each_member's_sign": {"agree": 11, "disagree": 0}, "on_each_pair's_order": {"agree": 49, "disagree": 0, "too_close_to_tell": 6}}, "HSE06 against r²SCAN": {"on_each_member's_sign": {"agree": 11, "disagree": 0}, "on_each_pair's_order": {"agree": 50, "disagree": 0, "too_close_to_tell": 5}, "mean_difference": -0.00182, "mean_absolute_difference_as_percent_of_the_mean_size": 0.8, "mean_absolute_difference_in_changes_between_members_as_percent_of_their_mean_size": 5.0}, "PBEsol against r²SCAN": {"on_each_member's_sign": {"agree": 11, "disagree": 0}, "on_each_pair's_order": {"agree": 50, "disagree": 0, "too_close_to_tell": 5}, "mean_difference": 0.0618, "mean_absolute_difference_as_percent_of_the_mean_size": 1.8, "mean_absolute_difference_in_changes_between_members_as_percent_of_their_mean_size": 4.6}}}, {"quantity": "shift from the substrate's own line, of a surface atom that the species has changed, in eV", "methods_and_checks": ["Plane-wave PAW DFT in VASP 6.6.1, as the difference of total energies with and without a core hole, corrected on a surface for the hole's periodic images. Each functional takes the same structure, which r²SCAN+rVV10 in our DFT code relaxed, mostly from a learned potential's proposal. Each element's binding energies are tied to one measured line, so the functionals' agreement on their size shows little, and it's their changes between members that test them. The runs have a frozen core, and on our test molecules r²SCAN's 2p shifts of Al, Si, P and S were on average 6 to 7% larger than all-electron PySCF's, by up to 0.6 eV, and some metals' were off by as large a share or more. A small shift whose initial- and final-state parts nearly cancel can be off by a larger one. A member with unlike atoms of an element gives the sort that its note names. Unless the quantity names an element, that atom can be of another element from one member to the next, as the one that binds comes first. Outside metals each face has its own zero, its vacuum level, so a change of binding energy between faces includes that of their potentials, and spectra wouldn't show it as it stands. Members can differ in their site and coverage, and their own records have the known errors."], "members": [{"member": "bare MgO(100)", "note": "2p3/2 of surface Mg bonded to 5 O, and to Br of the species; its sort is unchecked against measurements", "r²SCAN": 0.71, "HSE06": 0.74, "PBEsol": 0.68}, {"member": "bare α-Al₂O₃(0001)", "note": "2p3/2 of surface Al bonded to 3 O, and to Br of the species; its sort is unchecked against measurements", "r²SCAN": 0.01, "HSE06": 0.06, "PBEsol": 0.09}, {"member": "bare anatase TiO₂(101)", "note": "2p3/2 of surface Ti bonded to 5 O, and to Br of the species; its sort is unchecked against measurements", "r²SCAN": -0.1, "HSE06": -0.19, "PBEsol": -0.08}, {"member": "bare Cu₂O(111)", "note": "2p3/2 of surface Cu bonded to O, and to Br of the species; its own record has a doubt; its sort is unchecked against measurements", "r²SCAN": 0.22, "HSE06": 0.2, "PBEsol": 0.23}, {"member": "bare wurtzite ZnO(10-10)", "note": "2p3/2 of surface Zn bonded to 3 O, and to Br of the species; the mean of 1 at 0.33 and 1 at 0.88 in r²SCAN; its sort is unchecked against measurements", "r²SCAN": 0.61, "HSE06": 0.62, "PBEsol": 0.58}, {"member": "bare β-Ga₂O₃(010)", "note": "2p3/2 of surface Ga bonded to 3 O, and to Br of the species; the mean of 1 at 0.15 and 1 at 0.91 in r²SCAN; its sort is unchecked against measurements", "r²SCAN": 0.53, "HSE06": 0.52, "PBEsol": 0.54}, {"member": "bare bixbyite Y₂O₃(111)", "note": "3d5/2 of surface Y bonded to 5 O, and to Br of the species; its sort is unchecked against measurements", "r²SCAN": 0.29, "HSE06": 0.29, "PBEsol": 0.26}, {"member": "bare monoclinic ZrO₂(-111)", "note": "3d5/2 of surface Zr bonded to 6 O, and to Br of the species; its sort is unchecked against measurements", "r²SCAN": 0.02, "HSE06": 0.02, "PBEsol": 0.01}, {"member": "bare bixbyite In₂O₃(111)", "note": "3d5/2 of surface In bonded to 5 O, and to Br of the species; its sort is unchecked against measurements", "r²SCAN": 0.24, "HSE06": 0.23, "PBEsol": 0.24}, {"member": "bare hexagonal La₂O₃(0001)", "note": "1s of surface O bonded to H and 3 La; its own record has a doubt; its sort is unchecked against measurements. Its energy was slow to settle, as La₂O₃'s is without a hole too.", "r²SCAN": 2.51, "HSE06": 2.58, "PBEsol": 2.26}, {"member": "bare monoclinic HfO₂(-111)", "note": "4f7/2 of surface Hf bonded to 6 O, and to Br of the species; its sort is unchecked against measurements", "r²SCAN": 0.08, "HSE06": 0.09, "PBEsol": 0.07}], "agreement": {"margin": 0.1, "all methods": {"on_each_member's_sign": {"agree": 7, "disagree": 0, "too_close_to_tell": 4}, "on_each_pair's_order": {"agree": 46, "disagree": 0, "too_close_to_tell": 9}}, "HSE06 against r²SCAN": {"on_each_member's_sign": {"agree": 7, "disagree": 0, "too_close_to_tell": 4}, "on_each_pair's_order": {"agree": 47, "disagree": 0, "too_close_to_tell": 8}, "mean_difference": 0.00364, "mean_absolute_difference_as_percent_of_the_mean_size": 5.6, "mean_absolute_difference_in_changes_between_members_as_percent_of_their_mean_size": 6.7}, "PBEsol against r²SCAN": {"on_each_member's_sign": {"agree": 7, "disagree": 0, "too_close_to_tell": 4}, "on_each_pair's_order": {"agree": 46, "disagree": 0, "too_close_to_tell": 9}, "mean_difference": -0.0218, "mean_absolute_difference_as_percent_of_the_mean_size": 9.0, "mean_absolute_difference_in_changes_between_members_as_percent_of_their_mean_size": 11.1}}}]}